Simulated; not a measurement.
{"formula": "PtScTaO6", "space_group": "P4_2nm", "property": "spin–orbit splittings at the band edges", "method": {"name": "r²SCAN with spin–orbit coupling", "program": "dft", "known_error": "In our tests on 11 semiconductors with no atom heavier than tellurium, r²SCAN's split-off energies were typically 5% under the measured ones (in Carrier and Wei, arXiv:cond-mat/0403409), while its gaps are usually too narrow, and its spin splittings have had only one test against measurement (Sakano et al., arXiv:1205.3005)."}, "notes": ["The bands, and so the gap, were made self-consistent with spin–orbit coupling, with no atom moved.", "Coordinates of k are in the reciprocal axes of the conventional cell.", "The remaining notes are on the crystal's structure and ground state.", "In our tests on compounds of Rh, Ir, Pd, Pt or Au with oxygen or a halogen, the gap in r²SCAN was typically 30 to 50% narrower than HSE06's, which may itself be too wide."], "caution": "Some of these results are doubtful; see the notes after them.", "structure": {"cell": {"a": 4.707, "c": 9.396}, "sites": [["Pt", "2a", 0, 0, 0], ["Sc", "2a", 0, 0, 0.3295], ["Ta", "2a", 0, 0, 0.6619], ["O", "4c", 0.1857, 0.1857, 0.8305], ["O", "4c", 0.1994, 0.1994, 0.1618], ["O", "4c", 0.1997, 0.1997, 0.5096]], "relaxed_in": "r²SCAN", "starting_structure": "a calculated one from the Alexandria database"}, "values": {"r²SCAN_gap_without_the_coupling_eV": 1.45, "r²SCAN_gap_with_the_coupling_eV": 1.48, "valence_top_at": "near k = (0.42, 0.42, 0)", "conduction_bottom_at": "Γ", "valence_spin_splitting_meV": 24, "conduction_spin_splitting_meV": 0, "conduction_spin_splitting_coefficient_α_eV_Å": 0.11}, "ground_state": {"method": "r²SCAN", "program": "dft", "energy_above_hull_meV_per_atom": 53, "magnetic_order": "none"}, "notes_on_the_results": {"notes": ["r²SCAN's gap with the coupling, 1.48 eV, is well under HSE06's with spin–orbit coupling, 2.73, which can make the spin splittings many times too large.", "Without the coupling, neither edge is a threefold level that lies clear of the other bands, so no split-off energy is given.", "Spins at the valence edge: the band's two branches lie 24 meV apart. The edge lies 0.157 Å⁻¹ from M, where time reversal makes them meet, and 8.7 meV higher than the band there. At M the level is fourfold, or nearly, so no one linear coefficient describes it. In the directions that were tried, a step of 0.004 Å⁻¹ parts the two levels nearest the gap as an α of up to 0.07 eV Å would, which doesn't count.", "Spins at the conduction edge: the band's two branches lie within 1 meV of each other. Near Γ they part by 2αk, with a linear coefficient α of 0.11 eV Å across [0 0 1] and next to nothing along it. The spins circle round the point at right angles to k, in Rashba's pattern. Their component along any one axis makes up at most 50% of their squared length, with each direction of k weighted by its splitting squared. Rashba's pattern makes up 100% of the spins' squared length, with the same weights."]}, "run_times": {"this_property": ["r²SCAN+SOC single point with band energies (18 atoms, 75 k-points, with a search for the band edges over many further k-points): 47 s on 16 vCPUs (AMD EPYC)."]}}